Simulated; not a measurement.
{"formula": "La2Mg3", "space_group": "P4/mmm", "property": "electric field gradients and quadrupole couplings", "method": {"name": "r²SCAN", "program": "dft", "known_error": "In our tests on 74 crystals, none a known magnet or with a U, 83 quadrupole couplings lay typically 10% from the measured ones, but small ones can be far off, and in four salts with nearly degenerate d orbitals Fe's Mössbauer splittings were mostly 1.6 to 3 times too large."}, "notes": ["The gradients are for atoms at rest. Vzz is the tensor's principal value of largest size. A coupling is the size of eQVzz/h, for the isotope's tabulated quadrupole moment Q (Stone, IAEA, INDC(NDS)-0833, 2021). A site's number counts its element's sites in the structure's order.", "The gradients are those of the magnetic state, whose order, uneven filling of the orbitals or slight distortion can give a site a gradient or an asymmetry that the structure's symmetry forbids. Where it makes a site's atoms differ, the largest is given. An NQR line leaves out the hyperfine field of that order, which would split it."], "caution": "Some of these results are doubtful; see the notes after them.", "values": {"sites": {"La1": {"Vzz_1e21_V_per_m2": -2.66, "asymmetry": 0.0, "Vzz_axis": "along c (towards a neighbouring Mg)", "isotope": "139La", "quadrupole_coupling_size_MHz": 13.3, "highest_NQR_line_MHz": 2.84}, "La2": {"Vzz_1e21_V_per_m2": -0.78, "asymmetry": 0.0, "Vzz_axis": "along c", "isotope": "139La", "quadrupole_coupling_size_MHz": 3.91, "highest_NQR_line_MHz": 0.838}, "Mg1": {"Vzz_1e21_V_per_m2": -1.04, "asymmetry": 0.0, "isotope": "25Mg", "quadrupole_coupling_size_MHz": 5.0, "highest_NQR_line_MHz": 1.5}, "Mg2": {"Vzz_1e21_V_per_m2": 0.02}, "Mg3": {"Vzz_1e21_V_per_m2": -0.28, "asymmetry": 0.0, "isotope": "25Mg", "quadrupole_coupling_size_MHz": 1.35, "highest_NQR_line_MHz": 0.404}, "Mg4": {"Vzz_1e21_V_per_m2": 0.29, "asymmetry": 0.0, "isotope": "25Mg", "quadrupole_coupling_size_MHz": 1.42, "highest_NQR_line_MHz": 0.425}}}, "structure": {"cell": {"a": 3.91, "c": 19.6}, "sites": [["La", "2g", 0, 0, 0.1917], ["La", "2g", 0, 0, 0.3955], ["Mg", "1a", 0, 0, 0], ["Mg", "1d", 0.5, 0.5, 0.5], ["Mg", "2h", 0.5, 0.5, 0.0831], ["Mg", "2h", 0.5, 0.5, 0.2934]], "relaxed_in": "r²SCAN", "starting_structure": "a calculated one from the Alexandria database"}, "ground_state": {"method": "r²SCAN", "program": "dft", "energy_above_hull_meV_per_atom": 53, "magnetic_order": "ferrimagnetic", "kind_of_order_is_decided_in_this_method": false}, "notes_on_the_results": {"notes": ["At Mg1, Mg2, Mg3 and Mg4, a coarser mesh of k-points may change the gradient by up to a quarter, or by 0.04 × 10²¹ V/m² where it is small.", "At Mg2 the asymmetry comes out as 0.00, and 25Mg's coupling and highest NQR line as 0.117 and 0.035 MHz. Only Vzz is given as a value, and it shows only that the gradient is near zero, since in a metal so small a one may be mostly the k-mesh's noise.", "The remaining notes are on the crystal's structure and ground state.", "The magnetic order is undecided, since the lowest states are too close to rank with confidence. DFT often gives a metal weak moments that the real one lacks, so this one's may not be real."]}, "run_times": {"this_property": ["r²SCAN single point with electric field gradients, 2 runs (10 atoms, spin-polarised): 30 s (676 k-points) and 71 s (1,350 k-points) on 16 vCPUs (AMD EPYC)."]}}